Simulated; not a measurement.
{"formula": "Sc4V2O9", "space_group": "P-3c1", "property": "relaxed structure and formation energy", "method": {"name": "r²SCAN+U (U = 1 eV on V)", "program": "dft", "known_error": "On oxides and halides with a U in our tests, it missed measured formation enthalpies by 0.03 eV per atom and volumes by 1% on average. Its competing phases and elements may have used any of our builds. Put on one zero, their energies agreed within 0.13 meV per atom in nine of ten, but about one magnetic run in fifty ended in another state."}, "notes": ["A learned potential took the relaxation's first steps, and DFT finished it. No distortion of lower symmetry was looked for, except any that an order of spins or orbitals brings, so the crystal may be unstable against one.", "The hull is built from a list of measured and predicted phases of these elements, in the same method. Most of those were relaxed by a learned potential and then loosely by DFT, which in a few left the potential's cell as it was.", "The energies of the metals with a U, and of O₂, F₂ and Cl₂, each have a shift that is fitted to measured formation enthalpies.", "A label such as Sc1 counts that element's sites, in the structure's order.", "The formation energy is relative to hcp Sc (ferromagnetic in r²SCAN, unlike the real metal; the moments lower that metal by about 40 meV per Sc atom), V's fitted energy and O₂'s fitted energy.", "Our list of phases has no other structure of this formula, so none was compared.", "Its gap is called direct or indirect in the zone of the magnetic cell, which is twice as large as the crystal's primitive cell and folds its bands.", "In our tests on oxides, the gap in r²SCAN with a U missed measured ones by 0.5 eV on average, and was about as often too wide as too narrow.", "r²SCAN+U can choose the wrong magnetic order, or give one to a crystal that really has none."], "caution": "Some of these results are doubtful; see the notes after them.", "structure": {"cell": {"a": 5.242, "c": 14.108}, "sites": [["Sc", "4d", "1/3", "2/3", 0.0251], ["Sc", "4d", "1/3", "2/3", 0.3132], ["V", "4c", 0, 0, 0.1484], ["O", "6f", 0.2909, 0, 0.25], ["O", "12g", 0.0343, 0.3567, 0.9158]], "relaxed_in": "r²SCAN+U (U = 1 eV on V)", "before_relaxation": {"source": "a calculated one from the Alexandria database", "space_group": "P-3c1", "cell": {"a": 5.297, "c": 14.284}, "sites": [["Sc", "4d", "1/3", "2/3", 0.0251], ["Sc", "4d", "1/3", "2/3", 0.3137], ["V", "4c", 0, 0, 0.1485], ["O", "6f", 0.2933, 0, 0.25], ["O", "12g", 0.0337, 0.3586, 0.9161]]}}, "values": {"formation_energy_eV_per_atom": -3.422, "energy_above_hull_meV_per_atom": 48, "band_gap_eV": 1.48, "gap_is_direct": false, "least_direct_gap_eV": 1.5, "density_g_per_cm3": 4.21, "volume_Å3_per_atom": 11.19, "magnetic_order": "antiferromagnetic", "kind_of_order_is_decided_in_this_method": true, "net_moment_μB_per_formula_unit": 0.0, "dimensions_of_bonding": 3, "is_polar": false, "nearest_neighbours_Å": {"V–O": 2.0, "Sc–O": 2.05}, "neighbours": {"Sc1": "6 O (3 at 2.05 and 3 at 2.22 Å) [ScO₆ octahedron, angles 77 to 105°]", "Sc2": "6 O (3 at 2.07 and 3 at 2.16 Å) [ScO₆ octahedron, angles 80 to 103°]", "V": "6 O (3 at 2.00 and 3 at 2.09 Å) [VO₆ octahedron, angles 78 to 101°]", "O1": "2 Sc at 2.07 Å and 2 V at 2.09 Å", "O2": "1 V at 2.00 Å and 3 Sc (1 at 2.05, 1 at 2.16 and 1 at 2.22 Å)"}, "shortest_distances_of_other_pairs_Å": {"V–V": 2.87, "Sc–Sc": 2.99, "Sc–V": 3.07}, "lowest_mixture_of_other_formulas": [{"formula": "Sc2O3", "space_group": "Ia-3", "share_of_atoms": 0.667, "formation_energy_eV_per_atom": -3.946, "structure_is_from": "the Materials Project"}, {"formula": "V2O3", "space_group": "C2/c", "share_of_atoms": 0.333, "formation_energy_eV_per_atom": -2.517, "structure_is_from": "the Materials Project"}], "energy_above_that_mixture_meV_per_atom": 48}, "notes_on_the_results": {"notes": ["Through its 6 O, Sc1 shares a face with 1 Sc, edges with 3 Sc, and corners with 3 Sc (Sc–O–Sc 129°) and 6 V. Through its 6 O, Sc2 shares a face with 1 Sc, edges with 3 V, and corners with 6 Sc (Sc–O–Sc 116 to 129°) and 3 V. Through its 6 O, V shares a face with 1 V, edges with 3 Sc, and corners with 9 Sc.", "Occupations of the d shells' natural orbitals, out of 1 for each spin, with U = 1 eV on V: V, majority 0.98 × 2, 0.24 × 2, 0.13 and minority 0.21 × 2, 0.10, 0.08 × 2.", "The electrons with a U may settle in several states, and this is the lowest that a search found in this cell."]}, "run_times": {"relaxation_and_ground_state": ["The learned potential PET-OMat, first guess at the structure, which DFT may not use (30 atoms): 8 s on 4 vCPUs (AMD EPYC).", "r²SCAN+U single point, 15 runs: from 12 s (30 atoms, 36 k-points, light settings) to 84 s (30 atoms, 36 k-points, spin-polarised, light settings) on 4 vCPUs, summing to 9.6 min.", "r²SCAN+U single point (60 atoms, 72 k-points, spin-polarised): 43 s on 16 vCPUs (AMD EPYC).", "r²SCAN+U search for the lowest filling of the orbitals, 2 runs (spin-polarised, light settings): 37 s (60 atoms, 6 k-points) and 2.2 min (30 atoms, 9 k-points) on 4 vCPUs (Intel Xeon 6975P-C).", "r²SCAN+U relaxation (30 atoms, 72 k-points, spin-polarised, 6 steps): 69 s on 4 vCPUs (Intel Xeon).", "r²SCAN+U relaxation (60 atoms, 16 k-points, spin-polarised, 4 steps): 5 s on one H100 GPU.", "r²SCAN+U single point with band energies (60 atoms, 72 k-points, bands at 61 k-points, spin-polarised): 6 s on one H100 GPU.", "r²SCAN+U single point with band energies, 2 runs (60 atoms, 72 k-points, spin-polarised): 78 s (bands at 53 k-points) and 2.2 min (bands at 42 k-points) on 16 vCPUs.", "Together these used 2.0 vCPU-hours and 10 s of an H100."]}}